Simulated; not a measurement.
{"formula": "BaMnF6", "space_group": "R-3", "property": "relaxed structure and formation energy", "method": {"name": "r²SCAN+U (U = 1.7 eV on Mn)", "program": "dft", "known_error": "On oxides and halides with a U in our tests, it missed measured formation enthalpies by 0.03 eV per atom and volumes by 1% on average. Its competing phases and elements may have used any of our builds. Put on one zero, their energies agreed within 0.13 meV per atom in nine of ten, but about one magnetic run in fifty ended in another state."}, "notes": ["The hull is built from a list of measured and predicted phases of these elements, in the same method. Most of those were relaxed by a learned potential and then loosely by DFT, which in a few left the potential's cell as it was.", "The energies of the metals with a U, and of O₂, F₂ and Cl₂, each have a shift that is fitted to measured formation enthalpies.", "In our tests on fluorides of Cr and Co, the method favoured the metal's higher valence by about 0.2 eV per metal atom, which bears on the energy above the hull.", "The formation energy is relative to bcc Ba, Mn's fitted energy and F₂'s fitted energy.", "In our tests on five chlorides and bromides, the gap in r²SCAN with a U was up to 1.5 eV too narrow. We have tested no fluoride, whose gap may be several eV too narrow.", "r²SCAN+U can choose the wrong magnetic order, or give one to a crystal that really has none."], "caution": "Some of these results are doubtful; see the notes after them.", "structure": {"cell": {"a": 5.276, "c": 14.622}, "sites": [["Ba", "3a", 0, 0, 0], ["Mn", "3b", 0, 0, 0.5], ["F", "18f", 0.0196, 0.4491, 0.0947]], "relaxed_in": "r²SCAN+U (U = 1.7 eV on Mn)", "before_relaxation": {"source": "a calculated one from the Alexandria database", "space_group": "R-3", "cell": {"a": 5.443, "c": 15.055}, "sites": [["Ba", "3a", 0, 0, 0], ["Mn", "3b", 0, 0, 0.5], ["F", "18f", 0.0298, 0.4322, 0.0955]]}}, "values": {"formation_energy_eV_per_atom": -3.245, "energy_above_hull_meV_per_atom": 50, "band_gap_eV": 3.91, "gap_is_direct": false, "least_direct_gap_eV": 3.97, "density_g_per_cm3": 4.33, "volume_Å3_per_atom": 14.69, "magnetic_order": "ferromagnetic", "kind_of_order_is_decided_in_this_method": false, "net_moment_μB_per_formula_unit": 3.0, "dimensions_of_bonding": 3, "is_polar": false, "nearest_neighbours_Å": {"Mn–F": 1.81, "Ba–F": 2.7}, "neighbours": {"Ba": "6 F at 2.70 Å [BaF₆ octahedron, angles 84 to 96°; 6 more F at 3.27 Å]", "Mn": "6 F at 1.81 Å [MnF₆ octahedron]", "F": "1 Mn at 1.81 Å and 1 Ba at 2.70 Å"}, "shortest_distances_of_other_pairs_Å": {"Ba–Mn": 3.9}, "lowest_mixture_of_other_formulas": [{"formula": "MnF4", "space_group": "I4_1/a", "share_of_atoms": 0.625, "formation_energy_eV_per_atom": -2.434, "structure_is_from": "the Materials Project"}, {"formula": "BaF2", "space_group": "Fm-3m", "share_of_atoms": 0.375, "formation_energy_eV_per_atom": -4.197, "structure_is_from": "the Materials Project"}], "energy_above_that_mixture_meV_per_atom": -150}, "measured": ["Measured on BaMnF6 (BaGeF6 type, R-3m): density 4.58 g/cm³ (X-ray density)."], "notes_on_the_results": {"notes": ["DFT reaches this structure both by itself and after a learned potential has taken the relaxation's first steps. No distortion of lower symmetry was looked for, except any that an order of spins or orbitals brings, so the crystal may be unstable against one.", "Another state ties with parallel spins, which are shown by convention.", "The lowest orders that were compared lie within 1 meV per magnetic atom of each other, so in this method the crystal would order only below about 10 K, if at all, unless other pairs of spins couple more strongly.", "Through its 6 F, Ba shares corners with 6 Mn. Through its 6 F, Mn shares corners with 6 Ba.", "The crystal lies 50 meV per atom above another structure of this formula, one built by analogy with a form of BaCrF₆, in space group R-3m. That structure has a formation energy of −3.295 eV per atom and 13.8 Å³ per atom, and is listed with 8 atoms in its primitive cell. On its own mesh of k-points, that structure's gap is 3.7 eV in r²SCAN+U (a full calculation may find another magnetic order, and a gap that differs by about 1 eV).", "The relaxed crystal is itself among the listed phases, one built by analogy with a form of CaMnF₆.", "The magnetic order is undecided, since the lowest states are too close to rank with confidence.", "The gap depends on the order: in r²SCAN+U and on the same k-points, another state, with opposed spins and no net moment, has a gap that is 0.12 eV wider.", "Occupations of the d shells' natural orbitals, out of 1 for each spin, with U = 1.7 eV on Mn: Mn, majority 0.99 × 3, 0.40 × 2 and minority 0.30 × 2, 0.13 × 3.", "The band gap is indirect, from the zone-boundary point k = (0.5, 0, 0.5) to the zone-boundary point k = (0, 0.5, 1). Both edges of the gap belong to the majority spin. The least direct gap within one spin lies at the zone-boundary point k = (0, 0.5, 1). Here k is in the reciprocal axes of the conventional cell."]}, "run_times": {"relaxation_and_ground_state": ["The learned potential PET-OMat, first guess at the structure, which DFT may not use (8 atoms): 12 s on 4 vCPUs (AMD EPYC).", "r²SCAN+U single point, 8 runs (spin-polarised): from 7 s (8 atoms, 81 k-points) to 17 s (8 atoms, 400 k-points) on 4 vCPUs (AMD EPYC), summing to 89 s.", "r²SCAN+U single point, 3 runs (16 atoms, spin-polarised): from 7 s (54 k-points, light settings) to 19 s (200 k-points) on 16 vCPUs (AMD EPYC), summing to 35 s.", "r²SCAN+U relaxation, 3 runs (8 atoms, spin-polarised): from 15 s (98 k-points, 2 steps) to 17 s (4×4×4 k-mesh, 6 steps) on 4 vCPUs (AMD EPYC), summing to 49 s.", "r²SCAN+U single point (8 atoms, 98 k-points, light settings): 8 s on 4 vCPUs (AMD EPYC).", "r²SCAN+U single point with band energies, 2 runs (8 atoms, 400 k-points, spin-polarised): 9 s (bands at 29 k-points) and 10 s (bands at 90 k-points) on 16 vCPUs (AMD EPYC).", "r²SCAN+U single point with band energies (8 atoms, 400 k-points, bands at 15 k-points, spin-polarised): 19 s on 4 vCPUs (AMD EPYC).", "Together these used 26 vCPU-minutes."]}}